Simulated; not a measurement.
{"subject": "Diffusion of one Rh adatom on W(100)", "series": ["Adatoms on W(100), in which the adatom changes", "Rh adatoms on metals' bcc (100) faces, in which the substrate's metal changes"], "substrate": "The cell has W₉₆ and one adatom, in 12.65 × 12.65 Å at 90°, and is 23.4 Å high. It was cut from the bcc crystal (a = 3.162 Å in r²SCAN+rVV10), and its lowest 32 atoms are held. The clean slab was relaxed in each semilocal method, also from one random shake, after which it distorted by up to 0.27 Å in r²SCAN+rVV10 (which lowers the cell by 1.60 eV). Each method keeps its own lowest structure, and the others' began from r²SCAN+rVV10's. No other reconstruction was tried, whatever the real face does.", "method": {"r²SCAN+rVV10": "Plane-wave PAW in the DFT code, with a cutoff of 450 eV (the middle of a smooth one), 3 × 3 k-points centred on Γ, Gaussian smearing of 0.15 eV extrapolated to zero, and a dipole correction. Sites and saddles were run without spin, unless a test of each found a lower magnetic state. Each site and saddle is converged to 0.03 eV/Å on DFT's own forces, and each saddle's DFT curvature along its path is negative or nearly zero, unless a doubt says otherwise. Forces had an SCF tolerance of 1e-6 eV an atom, which is looser than the default. Each energy had the default, and the program's search for lower electronic states. In a magnetic slab that search keeps the order of the slab's moments.", "PBEsol": "Converged in the same way at its own lattice constant (-0.2%), with a cutoff of 420 eV. Its points began at r²SCAN+rVV10's, and it had no search of its own for other sites or paths.", "RPBE": "Converged in the same way at its own lattice constant (+1.1%), with a cutoff of 420 eV. Its points began at r²SCAN+rVV10's, and it had no search of its own for other sites or paths.", "search": "The learned potential PET-MAD-S v1.6.0, corrected to this case's 37 r²SCAN+rVV10 points, proposed the structures. From 9 unlike places it found 1 site and traced 2 paths between sites, and 3 exchanges with one surface atom, of which DFT followed the lowest if it came within about 0.6 eV of the hops. Every energy here is DFT's, but which sites a saddle joins, and the stability of each point in other directions, rest on that corrected potential.", "left_out": "The energies have no zero-point or thermal part, and no spin–orbit coupling. The cell is neutral, and the surface has no defects but those named."}, "known_errors": ["Against 87 measured barriers on flat faces, mostly of metals, r²SCAN+rVV10's median error is 26% (0.08 eV), more often too high than too low, which misses our mark of 20%. Between cases that share an adatom or a substrate and differ by over 0.1 eV, it has the right order in 169 of 186 pairs, with a mean error of 47% of the mean difference. The measurements have errors too, and those of different laboratories sometimes differ severalfold. On the 67 that all three have, the median errors are 25% in r²SCAN+rVV10, 26% in PBEsol and 19% in RPBE.", "Against 26 measured adsorption energies of metal atoms, nearly all on metals, r²SCAN+rVV10's median error is 26% (0.53 eV; always guessing the measured median gives 15%), and it binds too strongly in 21. That misses our mark of 10%.", "A harder search from other starts, begun on another potential, was made for 24 random cases of this sort. It changed none of 31 barriers by over 0.03 eV, and 2 more had a value in only one of the searches. Rearranged structures are only met by chance, and it met one over 0.1 eV below the usual search's lowest in 1 of those cases. In one its lowest site was 1.6 eV (20%) higher.", "In 15 random cases on flat metals, two more layers with a finer k-mesh and more vacuum changed barriers by a mean of 0.01 eV (2% of their mean size) and at most 0.03 eV, and adsorption energies by a mean of 0.04 eV (1% or less of their mean size) and at most 0.14 eV. In 1 case the larger cell gave no barrier. In one more the two cells' lowest sites were unlike structures, 2.8 eV apart.", "In 11 random cases on flat metals, a wider cell changed barriers by a mean of 0.01 eV (3% of their mean size) and at most 0.07 eV, and adsorption energies by a mean of 0.04 eV (1% of their mean size) and at most 0.11 eV. In one more the two cells' lowest sites were unlike structures, 1.1 eV apart."], "meanings": "An adsorption energy is from the clean slab and the free atom, and is negative where the atom binds. A barrier for hopping is the highest saddle on the lowest route that was found from the adatom's lowest site to a copy of it, less that site's energy. A structure counts as rearranged, and not as a site, if an atom of the slab has left its place, or if the adatom lies over 2 Å below where it would touch the slab from above (by covalent radii). In an exchange the adatom takes a surface atom's place, and that atom becomes the adatom. Its barrier also counts from the lowest site.", "doubts": ["Some of these results are doubtful; see the notes after them."], "energies_eV": {"barrier for hopping, in the easiest direction": {"r²SCAN+rVV10": 1.007, "PBEsol": 1.15, "RPBE": 0.842}, "barrier for hopping, in any other direction": {"r²SCAN+rVV10": 1.16, "PBEsol": 1.289, "RPBE": 0.949}, "barrier for exchange with a surface atom": {"r²SCAN+rVV10": 1.519, "PBEsol": 1.42, "RPBE": 1.425}, "adsorption energy": {"r²SCAN+rVV10": -6.53, "PBEsol": -7.419, "RPBE": -5.879}}, "agreement_between_methods": ["The barrier for hopping spans 0.308 eV among these 3 methods, or 31% of their mean size.", "The adsorption energy spans 1.540 eV among these 3 methods, or 23% of their mean size.", "Of the easiest hop and exchange, the easiest hop is lower in r²SCAN+rVV10, PBEsol and RPBE.", "They agree on the sign of each energy that more than one of them gives."], "rates_per_second": {"about": "At 25, 100, 250 and 400 °C, for crossing one copy of that saddle from the site that its barrier counts from, by transition-state theory with no tunnelling or recrossing. Every method takes r²SCAN+rVV10's prefactors, which treat the adatom alone, on a held slab, as a quantum harmonic oscillator. The prefactors haven't been checked against measurements, and an error of 0.1 eV in a barrier changes a rate 49-fold at 25 °C and 5.6-fold at 400 °C.", "hopping, in the easiest direction": {"prefactor": "1.9e12, 1.9e12, 1.9e12, 1.9e12 (from vibrations of 2.9, 2.9 and 4.7 THz at the site, and 3.3 and 6.4 THz across the saddle)", "r²SCAN+rVV10": "1.8e-5, 4.7e-2, 3.8e2, 5.5e4", "PBEsol": "6.8e-8, 5.5e-4, 1.6e1, 4.6e3", "RPBE": "1.1e-2, 8.0e0, 1.5e4, 9.4e5", "fastest_over_slowest": "1.6e5, 1.4e4, 9.3e2, 2.0e2"}, "hopping, in any other direction": {"prefactor": "1.8e12, 1.8e12, 1.8e12, 1.8e12 (from vibrations of 2.9, 2.9 and 4.7 THz at the site, and 3.3 and 6.6 THz across the saddle)", "r²SCAN+rVV10": "4.5e-8, 3.9e-4, 1.2e1, 3.8e3", "PBEsol": "2.9e-10, 7.1e-6, 7.0e-1, 4.1e2", "RPBE": "1.6e-4, 2.8e-1, 1.3e3, 1.4e5", "fastest_over_slowest": "5.6e5, 3.9e4, 1.9e3, 3.5e2"}, "exchange with a surface atom": {"prefactor": "1.9e12, 1.9e12, 1.9e12, 1.9e12 (assumed to be that for hopping in the easiest direction, so these rates may be tenfold off or more)", "r²SCAN+rVV10": "3.9e-14, 5.7e-9, 4.4e-3, 8.0e0", "PBEsol": "1.9e-12, 1.2e-7, 3.9e-2, 4.4e1", "RPBE": "1.5e-12, 1.1e-7, 3.5e-2, 4.0e1", "fastest_over_slowest": "47, 22, 9, 5.5"}}, "routes_in_r²SCAN+rVV10": {"barrier for hopping, in the easiest direction": "On the corrected potential the route has 2 moves, of 3.0 and 3.0 Å, and advances by (3.2, 3.2) Å.", "barrier for hopping, in any other direction": "On the corrected potential the route has 2 moves, of 3.3 and 3.0 Å, and advances by (3.2, -3.2) Å.", "barrier for exchange with a surface atom": "On the corrected potential the W atom that is pushed out ends 4.5 Å from where the adatom was."}, "sites_and_saddles_in_r²SCAN+rVV10": {"lowest site": {"place": "a fourfold hollow", "nearest_neighbours_A": "1 W at 2.58, 2 W at 2.62, 1 W at 2.67, 1 W at 2.74", "height_over_the_clean_slab's_outermost_atom_A": 1.25, "most_displaced_atom_of_the_slab": "W, by 0.19 Å", "adatom's_Bader_charge_e": -0.92, "adatom's_Hirshfeld_moment_muB": 0.0, "cell's_moment_muB": 0.89, "change_in_the_work_function_eV": 0.01, "atoms_around_the_adatom_A": "Rh 0.00 0.00 0.00; W -1.59 1.59 -1.26; W 1.46 1.78 -1.24; W -1.79 -1.46 -1.24; W 1.68 -1.68 -1.21; W -0.06 0.06 -2.74; W 3.07 0.10 -2.73; W -0.10 -3.07 -2.73"}, "saddle of the hop in the easiest direction": {"energy_over_the_lowest_site_eV": 1.007, "place": "a bridge", "nearest_neighbours_A": "2 W at 2.39", "height_over_the_clean_slab's_outermost_atom_A": 1.9, "most_displaced_atom_of_the_slab": "W, by 0.25 Å", "adatom's_Bader_charge_e": -0.63, "adatom's_Hirshfeld_moment_muB": 0.0, "cell's_moment_muB": 0.3, "change_in_the_work_function_eV": -0.1, "adatom's_rough_share_of_the_motion_along_the_path": 0.96, "atoms_around_the_adatom_A": "Rh 0.00 0.00 0.00; W -0.14 1.53 -1.83; W 0.14 -1.53 -1.83; W -2.84 1.41 -1.86; W 2.85 -1.41 -1.86; W -1.58 -0.03 -3.45; W 1.58 0.03 -3.45; W -3.29 -1.39 -1.89; W 3.29 1.39 -1.89"}, "saddle of the hop in another direction": {"energy_over_the_lowest_site_eV": 1.16, "place": "a bridge", "nearest_neighbours_A": "2 W at 2.38", "height_over_the_clean_slab's_outermost_atom_A": 1.94, "most_displaced_atom_of_the_slab": "W, by 0.09 Å", "adatom's_Bader_charge_e": -0.63, "adatom's_Hirshfeld_moment_muB": 0.0, "cell's_moment_muB": 0.43, "change_in_the_work_function_eV": -0.09, "adatom's_rough_share_of_the_motion_along_the_path": 0.97, "atoms_around_the_adatom_A": "Rh 0.00 0.00 0.00; W 1.44 0.14 -1.89; W -1.45 -0.13 -1.89; W 0.01 -1.60 -3.43; W -0.02 1.60 -3.43; W 1.75 2.91 -1.92; W -1.76 -2.90 -1.92"}, "saddle of the exchange": {"energy_over_the_lowest_site_eV": 1.519, "nearest_neighbours_A": "1 W at 2.51, 1 W at 2.54, 1 W at 2.68, 1 W at 2.70, 1 W at 2.89", "height_over_the_clean_slab's_outermost_atom_A": 0.53, "most_displaced_atom_of_the_slab": "W, by 1.87 Å, with its neighbours 1 W at 2.47, 1 Rh at 2.51, 1 W at 2.55, 1 W at 2.68, 1 W at 2.79 Å", "adatom's_Bader_charge_e": -0.76, "adatom's_Hirshfeld_moment_muB": 0.0, "cell's_moment_muB": 0.31, "change_in_the_work_function_eV": 0.05, "adatom's_rough_share_of_the_motion_along_the_path": 0.63, "atoms_around_the_adatom_A": "Rh 0.00 0.00 0.00; W -1.55 -1.95 0.29; W 1.19 0.87 -2.06; W -0.55 2.57 -0.52; W 2.58 -0.61 -0.53; W -1.94 0.80 -1.98; W 1.12 -2.30 -1.92; W -0.39 -0.75 -3.60; W 2.91 2.26 -0.55; W -2.01 -2.34 -2.11; W -3.72 -0.60 -0.49; W -3.38 2.20 -0.52; W -0.36 -4.06 -0.51"}, "end of the exchange": {"nearest_neighbours_A": "2 W at 2.64, 2 W at 2.68, 1 W at 2.71, 1 W at 2.99, 2 W at 3.03, 1 W at 3.11", "height_over_the_clean_slab's_outermost_atom_A": -0.02, "most_displaced_atom_of_the_slab": "W, by 2.67 Å, with its neighbours 1 W at 2.52, 1 W at 2.54, 1 W at 2.56, 1 Rh at 2.64, 1 W at 2.92 Å", "place": "in the place of the atom that it pushed out", "adatom's_Bader_charge_e": -0.74, "adatom's_Hirshfeld_moment_muB": 0.0, "cell's_moment_muB": 0.16, "change_in_the_work_function_eV": -0.33, "atoms_around_the_adatom_A": "Rh 0.00 0.00 0.00; W -1.61 -1.55 1.41; W 1.60 -1.53 -1.44; W -1.58 -1.54 -1.51; W -1.58 1.63 -1.43; W 1.59 1.67 -1.43; W 2.99 0.12 -0.01; W -0.10 -3.03 0.02; W 0.01 0.05 -3.03; W -3.11 -0.05 0.02; W -0.09 3.34 -0.01"}}, "clean_surface": {"work_function_eV": {"r²SCAN+rVV10": 4.43, "PBEsol": 4.42, "RPBE": 4.17}, "top_layer's_d_band_centre_from_the_Fermi_level_eV": {"r²SCAN+rVV10": {"W": 0.11}}, "largest_Hirshfeld_moment_of_an_atom_muB": {"r²SCAN+rVV10": 0.47, "PBEsol": 0.0, "RPBE": 0.0}}, "free_atom": {"moment_muB": {"r²SCAN+rVV10": 3.0, "PBEsol": 3.0, "RPBE": 3.0}}, "notes_on_the_results": {"doubts": ["For the clean slab, the program warned in r²SCAN+rVV10 that a lower electronic state was seen but not reached.", "The clean slab is magnetic in r²SCAN+rVV10 (up to 0.47 μB on an atom), but not in PBEsol and RPBE. That magnetism may be an error of the functional, which its values then carry."]}, "run_times": ["r²SCAN+rVV10 relaxation of a bulk metal in the DFT code (1 atoms): 9 s on 8 vCPUs (AMD EPYC).", "r²SCAN+rVV10 relaxation of a clean slab (96 atoms): 1,709 s on 16 vCPUs (AMD EPYC).", "search for sites and paths on the learned potential PET-MAD-S v1.6.0 (97 atoms): 289 s on 8 vCPUs (AMD EPYC).", "r²SCAN+rVV10 single points that steer the search in the DFT code, 5 runs (97 atoms): 154 to 827 s each on 16 vCPUs (AMD EPYC, AMD EPYC 9755, Intel Xeon).", "search for sites and paths on the learned potential PET-MAD-S v1.6.0, corrected to the DFT points so far, 4 runs (97 atoms): 176 to 390 s each on 8 vCPUs (AMD EPYC, Intel Xeon).", "r²SCAN+rVV10 points that settle a minimum, and its search for lower states, in the DFT code, 2 runs (97 atoms): 8,131 to 16,235 s each on 16 vCPUs (Intel Xeon).", "r²SCAN+rVV10 points that settle a saddle, and its search for lower states, in the DFT code, 4 runs (97 atoms): 6,545 to 17,238 s each on 16 vCPUs (AMD EPYC, Intel Xeon).", "r²SCAN+rVV10 single point of a clean slab, with the search for lower states, in the DFT code (96 atoms): 4,902 s on 16 vCPUs (AMD EPYC).", "r²SCAN+rVV10 states of a free atom in the DFT code (1 atoms): 35 s on 8 vCPUs (AMD EPYC).", "r²SCAN+rVV10 single points for the adatom's vibrations in the DFT code, 3 runs (97 atoms): 1,783 to 4,142 s each on 16 vCPUs (AMD EPYC, Intel Xeon).", "PBEsol relaxation of a bulk metal in the DFT code (1 atoms): 8 s on 8 vCPUs (AMD EPYC).", "PBEsol relaxation of a clean slab, 2 runs (96 atoms): 51 to 537 s each on 16 vCPUs (AMD EPYC).", "PBEsol single point of a clean slab, with the search for lower states, in the DFT code (96 atoms): 509 s on 16 vCPUs (AMD EPYC).", "PBEsol states of a free atom in the DFT code (1 atoms): 15 s on 8 vCPUs (AMD EPYC).", "PBEsol points that settle a minimum, and its search for lower states, in the DFT code (97 atoms): 696 s on 16 vCPUs (AMD EPYC).", "PBEsol points that settle a saddle, and its search for lower states, in the DFT code, 3 runs (97 atoms): 457 to 794 s each on 16 vCPUs (AMD EPYC, Intel Xeon).", "RPBE relaxation of a bulk metal in the DFT code (1 atoms): 7 s on 8 vCPUs (AMD EPYC).", "RPBE relaxation of a clean slab, 2 runs (96 atoms): 40 to 506 s each on 16 vCPUs (AMD EPYC).", "RPBE single point of a clean slab, with the search for lower states, in the DFT code (96 atoms): 444 s on 16 vCPUs (AMD EPYC).", "RPBE states of a free atom in the DFT code (1 atoms): 13 s on 8 vCPUs (AMD EPYC).", "RPBE points that settle a minimum, and its search for lower states, in the DFT code (97 atoms): 1,924 s on 16 vCPUs (Intel Xeon).", "RPBE points that settle a saddle, and its search for lower states, in the DFT code, 3 runs (97 atoms): 644 to 2,174 s each on 16 vCPUs (AMD EPYC, Intel Xeon)."]}